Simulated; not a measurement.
{"formula": "Ca2Ag4Zn3In", "space_group": "P-4m2", "property": "electric field gradients and quadrupole couplings", "method": {"name": "r²SCAN", "program": "dft", "known_error": "In our tests on 74 crystals, 83 quadrupole couplings of various elements lay typically 10% from the measured ones, and within 25% four times in five, though small ones can be far off."}, "notes": ["The gradients are for atoms at rest. Vzz is the tensor's principal value of largest size. A coupling is the size of eQVzz/h, for the isotope's tabulated quadrupole moment Q (Stone, IAEA, INDC(NDS)-0833, 2021). A site's number counts its element's sites in the structure's order.", "Spin–orbit coupling is left out, which can move the gradients at and beside In. In our tests it moved some heavy elements' by next to nothing, and Bi's in Bi₂Se₃ by over half."], "values": {"sites": {"Ca": {"Vzz_1e21_V_per_m2": 1.29, "asymmetry": 0.12, "isotope": "43Ca", "quadrupole_coupling_size_MHz": 1.27, "highest_NQR_line_MHz": 0.272}, "Ag1": {"Vzz_1e21_V_per_m2": 2.18, "asymmetry": 0.0}, "Ag2": {"Vzz_1e21_V_per_m2": 2.59, "asymmetry": 0.0}, "Ag3": {"Vzz_1e21_V_per_m2": -5.3, "asymmetry": 0.44}, "Zn1": {"Vzz_1e21_V_per_m2": -1.73, "asymmetry": 0.0, "isotope": "67Zn", "quadrupole_coupling_size_MHz": 5.09, "highest_NQR_line_MHz": 1.53}, "Zn2": {"Vzz_1e21_V_per_m2": -3.67, "asymmetry": 0.03, "isotope": "67Zn", "quadrupole_coupling_size_MHz": 10.8, "highest_NQR_line_MHz": 3.25}, "In": {"Vzz_1e21_V_per_m2": -8.83, "asymmetry": 0.0, "Vzz_axis": "along c", "isotope": "115In", "quadrupole_coupling_size_MHz": 165, "highest_NQR_line_MHz": 27.5}}}, "structure": {"cell": {"a": 4.224, "c": 11.783}, "sites": [["Ca", "2g", 0, 0.5, 0.2454], ["Ag", "1a", 0, 0, 0], ["Ag", "1b", 0.5, 0.5, 0], ["Ag", "2g", 0, 0.5, 0.652], ["Zn", "1c", 0.5, 0.5, 0.5], ["Zn", "2g", 0, 0.5, 0.8671], ["In", "1d", 0, 0, 0.5]], "relaxed_in": "r²SCAN", "starting_structure": "a calculated one from the Alexandria database"}, "ground_state": {"method": "r²SCAN", "program": "dft", "energy_above_hull_meV_per_atom": 68, "magnetic_order": "none"}, "notes_on_the_results": {"notes": ["By Löwdin's projections, In's p orbital along the axis of Vzz holds 1.07 electrons, and the two across it 0.91 each on average. These counts move charge from anions to cations, so they compare only between sites with like neighbours, and to about 0.03 electron. In our tests an imbalance of under 0.2 electron followed the gradient poorly.", "At Ca, Ag1, Ag2, Ag3, Zn1 and Zn2, a coarser mesh of k-points may change the gradient by up to a quarter, or by 0.04 × 10²¹ V/m² where it is small."]}, "run_times": {"this_property": ["r²SCAN single point with electric field gradients, 2 runs (10 atoms): 30 s (968 k-points) and 34 s (1,960 k-points) on 16 vCPUs (Intel Xeon).", "r²SCAN single point (10 atoms, 384 k-points): 54 s on 4 vCPUs (Intel Xeon).", "Together these used 21 vCPU-minutes."]}}